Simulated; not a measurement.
{"formula": "Ba5Si2N6", "space_group": "C2/m", "property": "orbital make-up of the electronic states", "method": {"name": "r²SCAN, with Löwdin's projections of the states", "program": "our DFT code", "known_error": "In our tests on 61 crystals, our DFT code and VASP agreed within 0.05 eV on a centre and 1 point on a share nine times in ten, but another choice of orbitals often changes a share by 10 to 60% of itself, and typically moves a centre by 0.1 eV, or by 0.3 for an early metal's d and 0.7 for a metal's p."}, "notes": ["Our DFT code projects the states on free atoms' orbitals, made orthogonal by Löwdin's method, and our own script averages over energy, so counts and shares are approximate.", "A shell's centre is the mean energy of the middle 80% of its filled states, over all its element's atoms, and its marks are the means around their 10% and 90% points. Its count includes its share of the bonds, so a formally empty shell has one too.", "What a shell has below the lowest energy that is counted, as in the 2s bands of N, O and F, is left out, so its count can be short.", "Energies are from the valence-band top, and states are counted down to −12 eV, or −17 for Ba 5p. A shell may have gaps between its marks, so its centre is a mean and needn't be a level. Weight in a distant band can pull a mark far out, and the centre too.", "The shares of the highest filled and the lowest empty state are means over any states that are degenerate with them. Those within 0.3 eV can differ, since a flatter band nearby can outweigh that state.", "The rest of the states lies in shells that aren't named, such as most elements' outer s, or in no orbital, as between the atoms. Most metals' empty p shells aren't projected on, so their neighbours' counts and shares take in part of that weight.", "The empty d shell of Ba is projected on for the shares, and not for the counts.", "The d shell of Ba is wide enough to take in part of the neighbours' states, so its weight in the filled states can be too high.", "These states are calculated without spin–orbit coupling, which would split Ba 5p.", "The remaining notes are on the crystal's structure and ground state.", "The gap in r²SCAN is typically 20 to 30% too narrow, by our tests."], "caution": "The crystal's structure or ground state is in some doubt; see the notes after the results.", "structure": {"cell": {"a": 6.995, "b": 10.653, "c": 13.645, "beta": 103.31}, "sites": [["Ba", "4g", 0, 0.1904, 0], ["Ba", "4h", 0, 0.2266, 0.5], ["Ba", "4i", 0.0994, 0, 0.6977], ["Ba", "8j", 0.0628, 0.3282, 0.7665], ["Si", "4i", 0.3443, 0, 0.4293], ["Si", "4i", 0.3541, 0, 0.9276], ["N", "4i", 0.379, 0, 0.0618], ["N", "4i", 0.3931, 0, 0.5666], ["N", "8j", 0.2238, 0.135, 0.3717], ["N", "8j", 0.2461, 0.1365, 0.8676]], "relaxed_in": "r²SCAN", "starting_structure": "a guess, made by putting other elements into another crystal's structure, and relaxing or resizing it with learned potentials"}, "values": {"filled_shells": {"Ba 5p": {"electrons_per_atom": 5.9, "centre_eV": -12.69, "lower_mark_eV": -14.2, "upper_mark_eV": -11.5}, "Si 3p": {"electrons_per_atom": 1.2, "centre_eV": -3.69, "lower_mark_eV": -7.2, "upper_mark_eV": -2.2}, "N 2p": {"electrons_per_atom": 4.6, "centre_eV": -1.98, "lower_mark_eV": -4.7, "upper_mark_eV": -0.6}}, "shares_within_0.3_eV_of_the_valence_band_top_percent": {"N 2p": 85, "Ba 5d": 9, "the rest": 6}, "shares_within_0.3_eV_of_the_conduction_band_bottom_percent": {"Ba 5d": 84, "N 2p": 8, "Si 3p": 1, "the rest": 7}, "shares_of_the_highest_filled_state_percent": {"N 2p": 86, "Ba 5d": 7, "the rest": 6}, "shares_of_the_lowest_empty_state_percent": {"Ba 5d": 88, "N 2p": 6, "Si 3p": 1, "the rest": 5}}, "ground_state": {"method": "r²SCAN", "program": "our DFT code", "energy_above_hull_meV_per_atom": 34, "magnetic_order": "none"}, "notes_on_the_results": {"notes": ["The highest energy at which Ba 5p holds most of the states is −11.33 eV, and the next band begins 5.15 eV above that.", "The remaining notes are on the crystal's structure and ground state.", "Another structure of this formula, a measured one (COD 1005021) in space group P2_12_12_1, lies 33 meV per atom below the crystal."]}, "run_times": {"this_property": ["Our DFT code, r²SCAN single point with density of states, 2 runs (26 atoms, 75 k-points, 500-point k-mesh for the density of states): 76 to 85 s each on 16 vCPUs (AMD EPYC).", "Of these, the runs added for the analysis of the shells (methods run: r²SCAN) used 23 vCPU-minutes.", "Of these, the runs added for the analysis of the band edges (methods run: r²SCAN) used 20 vCPU-minutes.", "A calculation may also rest on runs that weren't added for it."]}}